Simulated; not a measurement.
{"formula": "Ag4ZnAl", "space_group": "Cmmm", "property": "plasma frequency and Fermi velocity", "method": {"name": "r²SCAN", "program": "The DFT code and BoltzTraP2 26.3.1", "known_error": "In our tests on 28 metals, its plasma frequencies missed the measured ones by 13% in the median and were mostly too high, most of all in the magnets Fe and FeSn, at 1.7 and 2.6 times the measured."}, "notes": ["BoltzTraP2 interpolated the bands from 360 irreducible k-points. The sums over the Fermi surface are at 300 K, without spin–orbit coupling. The plasma frequency is Drude's, unscreened. All electrons are taken to have one mean free path λ, which isn't calculated. Correlations that make electrons heavier are left out."], "values": {"plasma_frequency_eV": 8.16, "rms_fermi_velocity_1e5_m_per_s": 13.1, "resistivity_times_mean_free_path_1e-16_ohm_m2": 9.9, "lowest_plasma_frequency_eV": 7.37, "highest_plasma_frequency_eV": 8.58, "resistivity_times_mean_free_path_along_best_axis_1e-16_ohm_m2": 9.1, "resistivity_times_mean_free_path_along_worst_axis_1e-16_ohm_m2": 12.0}, "structure": {"cell": {"a": 4.479, "b": 9.696, "c": 4.48}, "sites": [["Ag", "4i", 0, 0.3435, 0], ["Ag", "4j", 0, 0.1575, 0.5], ["Zn", "2a", 0, 0, 0], ["Al", "2c", 0.5, 0, 0.5]], "relaxed_in": "r²SCAN", "starting_structure": "a calculated one from the Alexandria database"}, "ground_state": {"method": "r²SCAN", "program": "dft", "energy_above_hull_meV_per_atom": 21, "magnetic_order": "none"}, "notes_on_the_results": {"notes": ["The plasma frequency is 8.58 eV along c, 8.46 along a and 7.37 along b, with a root mean square of 8.16. On their own k-mesh, these sums have 0.24 states per eV and atom at the Fermi level.", "The resistivity times λ is 9.10 × 10⁻¹⁶ Ω m² along c, 9.13 along a and 12.0 along b, with a harmonic mean of 9.90."]}, "run_times": {"this_property": ["r²SCAN single point with band energies (6 atoms, 480 k-points, bands at 150 k-points): 13 s on 4 vCPUs (AMD EPYC).", "r²SCAN single point with band energies, 2 runs (6 atoms, 480 k-points): 9 s (bands at 360 k-points) and 9 s (bands at 320 k-points) on 16 vCPUs (AMD EPYC).", "BoltzTraP2, band interpolation and Boltzmann transport, 2 runs (6 atoms, 4 bands): 8 s (150 irreducible k-points) and 9 s (360 irreducible k-points) on 4 vCPUs (AMD EPYC).", "Together these used 6.8 vCPU-minutes."]}}